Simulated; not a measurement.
{"material": "amorphous SiO₂/largely crystalline HfO₂ with an oxide layer of 50% V and 50% W", "family": "dipole layers between amorphous silica and largely crystalline hafnia", "design": {"dopant": "V", "codopant": "W", "share": 50}, "added_cations_1e14_per_cm2": {"V": 3.63, "W": 3.63}, "method": "Learned potentials made this structure. NEP89 quenched the two films, and PET-MAD relaxed them, and then, with every mass set to 25 u, melted the middle of the stack at 5000 K, held it at 3200 K for 4.5 ps, cooled it to 1400 K in 9 ps and then to 100 K, and relaxed it. r²SCAN at 500 eV (PAW, Γ point, dipole correction) then relaxed it for up to 12 steps, towards 0.12 eV/Å. Atoms tagged 0 stayed where the potentials put them, and those tagged 2 moved as one body. The undoped stacks' and crystalline oxides' values were calculated beforehand in the DFT code, with the same PAW files. A threshold shift is the vacuum step of a blank, which is the same stack with a layer of HfO₂, less this stack's. Each film's order is measured by the strongest Bragg peak of its outermost 12 cations, which is 1 in a perfect crystal. With only that many atoms, even a glass has a sizeable peak by chance. They are mostly atoms that are held during the melt, so either film can be less ordered nearer the layer. A cell counts only if a chain of bonds to oxygen joins the silica to the hafnia. By our own rule, a bond is within 1.25 times the sum of two covalent radii, or 3.1 Å for Ag, Cd, Hg, Tl, Pb, Bi and Po. This test wasn't applied to the blank's cells, or to those of the check against measurements.", "check_against_measurements": "This method missed its check: for six elements, differences between mean shifts were 0.32 V off, where 0.25 was allowed and predicting no change gives 0.44. That supports a large change's direction, and not its size. The other quantities are unchecked. No measured shift was compared for V. No measured shift was compared for W.", "limits": "There is no silicon channel, gate metal or fixed charge, and the layer was put at the interface by hand. The potentials have no explicit long-range electrostatics. PET-MAD's energies favour large dipoles more than r²SCAN's do, so it probably exaggerates differences between layers. The slab's free faces can set its gap. The melt's height is fixed by an assumed volume for each oxide, which the added thickness mostly repeats.", "zero_of_the_shifts": "The blank only adds HfO₂ to HfO₂, which should shift nothing, yet its vacuum step lies 0.26 ± 0.05 V from that of the stack with no layer, for an unknown cause. So the zero of these shifts is unsure by about that much, and those from the blank were mostly more negative than the measured ones. This layer's mean shift is negative from the blank and positive from the stack with no layer, so the calculation doesn't show which way it moves a threshold.", "threshold_shift_of_all_cells_V": {"mean": -0.227, "standard_error": 0.069, "cells": 107, "mean_from_the_stack_with_no_layer": 0.031}, "r2SCAN": {"vacuum_step_hafnia_less_silica_eV": -0.645, "slab_gap_eV": 1.945, "highest_filled_state_shares": {"O": 0.96, "Si": 0.0, "Hf": 0.04, "V": 0.0, "W": 0.0}, "lowest_empty_state_shares": {"O": 0.29, "Si": 0.01, "Hf": 0.03, "V": 0.52, "W": 0.16}, "threshold_shift_V": -1.035, "largest_force_left_eV_per_angstrom": 0.11, "dopants": {"V": {"effective_coordination_number": 3.71, "oxygen_bond_angstrom": 1.699, "share_of_its_oxygens_on_Si": 0.07, "share_of_its_oxygens_on_Hf": 0.67}, "W": {"effective_coordination_number": 4.55, "oxygen_bond_angstrom": 1.83, "share_of_its_oxygens_on_Si": 0.17, "share_of_its_oxygens_on_Hf": 0.67}}, "strongest_Bragg_peak_of_the_outermost": {"Hf": 1.0, "Si": 0.45}, "fewest_bonds_to_cut_to_part_the_films": 6, "Si_O_Si_bridges": 45, "oxygens_on_one_Si": 6, "O_O_bonds": 0}, "structure_from_the_learned_potentials": {"cell_angstrom": [10.5, 10.5, 31.0], "elements": "O O Si O O Si O Si Si O O O Si O O O O O O O O O O Si O O O O O Si Si O Si Si O O O O Si O O O O Si Si O Si Si Si O O Si Si O Si O O O Si O O O Si O Si O O Si O O O Si O O Hf O O O Hf O Hf O O O O O O Hf O O Hf O O O O O Hf O Hf O Hf O Hf O Hf Hf O Hf Hf Hf O Hf O O Hf O O Hf O Hf O Hf O O O O O O O O Hf Hf O Hf O O O O Hf O Hf O O O O O O O O V O O O O O V O O W V W V O O O O O W W O O O O O", "tags": "101110010000011110111100011001100101111000100010100000101101001000011010121221211211122112111121122211222212222121212122112212211112111222211212111111111111111111111111111111", "positions_angstrom": [[6.716, 7.579, 11.666], [4.267, 9.809, 9.07], [2.323, 2.722, 10.778], [9.888, 2.862, 13.757], [0.947, 2.657, 11.658], [1.011, 0.326, 7.023], [6.202, 9.382, 7.15], [7.508, 0.16, 12.228], [4.406, 6.244, 7.491], [1.91, 1.123, 5.921], [3.037, 5.492, 7.882], [6.726, 3.792, 5.462], [10.164, 8.204, 6.91], [1.111, 6.465, 10.27], [8.54, 0.636, 13.37], [1.855, 1.414, 14.91], [8.86, 3.583, 11.546], [7.624, 4.59, 7.88], [2.238, 9.394, 10.813], [6.224, 9.864, 12.838], [3.608, 3.129, 11.701], [2.764, 1.305, 10.185], [8.337, 10.475, 8.14], [10.288, 6.881, 9.451], [7.386, 8.302, 9.189], [1.99, 3.835, 9.641], [8.298, 9.627, 11.257], [5.408, 3.419, 7.744], [9.9, 5.67, 8.446], [2.629, 8.744, 12.251], [5.678, 8.319, 12.698], [10.489, 1.35, 7.728], [3.357, 1.663, 6.448], [1.408, 6.143, 11.828], [8.288, 2.269, 6.808], [0.315, 5.102, 12.456], [2.896, 5.547, 11.989], [2.646, 3.859, 14.006], [7.894, 8.149, 10.704], [9.252, 4.658, 5.958], [2.946, 2.609, 7.729], [0.332, 9.541, 6.297], [1.534, 7.58, 12.571], [2.288, 4.052, 8.057], [7.985, 3.82, 6.49], [8.599, 2.178, 9.444], [7.767, 2.765, 10.681], [4.647, 9.438, 7.529], [2.794, 10.312, 9.597], [0.233, 6.815, 6.275], [1.908, 10.267, 8.247], [6.268, 4.406, 8.733], [8.918, 1.454, 8.046], [4.84, 5.424, 6.126], [8.769, 1.873, 14.376], [10.433, 8.205, 8.524], [2.569, 9.692, 13.578], [6.588, 3.78, 10.179], [7.622, 9.087, 7.803], [9.164, 7.148, 10.609], [4.16, 0.255, 6.676], [5.475, 5.844, 8.7], [10.279, 3.562, 12.336], [4.175, 7.852, 7.282], [10.364, 5.351, 6.913], [8.543, 8.26, 6.75], [1.026, 4.237, 7.056], [3.641, 4.35, 12.763], [4.449, 1.785, 14.762], [4.233, 2.712, 5.532], [7.064, 1.526, 11.457], [5.255, 3.833, 6.147], [8.796, 8.871, 20.497], [6.711, 0.758, 25.478], [4.945, 0.579, 18.593], [6.714, 4.258, 25.488], [1.46, 0.756, 25.478], [0.095, 6.066, 19.602], [2.755, 9.499, 25.109], [8.46, 5.34, 18.061], [8.866, 7.198, 19.21], [9.481, 2.506, 23.719], [5.557, 0.663, 21.857], [4.87, 7.188, 19.583], [5.037, 4.811, 13.401], [9.152, 7.758, 25.53], [6.759, 6.005, 23.526], [1.06, 5.867, 21.418], [5.538, 4.192, 21.913], [6.756, 9.508, 23.521], [0.997, 5.038, 17.991], [0.188, 0.878, 21.893], [0.128, 9.73, 14.647], [10.464, 5.793, 16.392], [6.76, 2.515, 23.524], [3.012, 4.722, 18.262], [7.194, 3.803, 18.763], [1.508, 6.002, 23.526], [2.758, 2.502, 25.112], [6.712, 7.759, 25.479], [5.678, 5.823, 15.036], [8.09, 1.005, 21.267], [8.007, 9.505, 25.104], [4.228, 9.501, 23.719], [0.094, 0.756, 24.004], [8.008, 2.504, 25.108], [7.224, 2.529, 14.505], [8.008, 6.005, 25.111], [2.756, 6.0, 25.114], [0.093, 7.755, 24.005], [3.901, 7.752, 25.536], [1.939, 1.736, 18.645], [3.906, 4.251, 25.538], [8.543, 10.08, 17.964], [5.342, 7.753, 24.008], [0.366, 7.725, 21.838], [4.23, 6.003, 23.725], [6.911, 9.704, 21.36], [1.459, 7.752, 25.481], [0.096, 4.256, 24.009], [2.951, 5.523, 20.857], [0.127, 9.6, 20.974], [9.152, 0.753, 25.53], [9.479, 9.506, 23.713], [3.429, 1.888, 17.227], [3.9, 0.747, 25.532], [1.51, 2.512, 23.525], [0.788, 0.735, 17.212], [8.078, 3.512, 20.633], [5.096, 6.671, 16.821], [5.977, 6.088, 21.24], [5.347, 4.255, 24.012], [10.139, 8.077, 17.71], [9.831, 2.426, 20.785], [0.13, 4.159, 21.811], [4.232, 2.505, 23.725], [1.506, 9.503, 23.522], [9.155, 4.253, 25.532], [5.341, 0.753, 24.006], [3.174, 0.439, 19.404], [6.538, 2.371, 21.444], [1.463, 4.255, 25.487], [1.335, 9.002, 19.492], [9.48, 6.005, 23.722], [0.652, 3.344, 19.212], [9.12, 3.655, 16.02], [2.041, 9.114, 16.418], [1.989, 6.879, 17.891], [5.793, 7.943, 21.897], [8.863, 5.195, 16.287], [7.712, 6.249, 20.488], [10.474, 0.871, 19.49], [7.284, 7.761, 18.026], [8.652, 2.378, 18.376], [6.57, 3.808, 16.844], [1.606, 10.095, 15.002], [6.097, 1.16, 16.846], [9.064, 1.192, 15.818], [2.824, 2.812, 15.535], [3.75, 4.446, 19.726], [5.844, 2.479, 15.71], [1.269, 8.378, 17.858], [6.022, 9.658, 19.554], [5.622, 7.533, 14.106], [4.682, 9.349, 17.42], [4.463, 3.94, 15.814], [5.511, 4.779, 19.478], [5.5, 7.896, 18.095], [9.471, 0.949, 17.613], [1.543, 3.566, 16.553], [3.269, 2.906, 20.047], [4.178, 8.304, 12.092], [6.005, 2.163, 19.42], [7.638, 5.806, 15.17]]}, "structure_after_r2SCAN": {"cell_angstrom": [10.5, 10.5, 31.0], "elements": "O O Si O O Si O Si Si O O O Si O O O O O O O O O O Si O O O O O Si Si O Si Si O O O O Si O O O O Si Si O Si Si Si O O Si Si O Si O O O Si O O O Si O Si O O Si O O O Si O O Hf O O O Hf O Hf O O O O O O Hf O O Hf O O O O O Hf O Hf O Hf O Hf O Hf Hf O Hf Hf Hf O Hf O O Hf O O Hf O Hf O Hf O O O O O O O O Hf Hf O Hf O O O O Hf O Hf O O O O O O O O V O O O O O V O O W V W V O O O O O W W O O O O O", "tags": "101110010000011110111100011001100101111000100010100000101101001000011010121221211211122112111121122211222212222121212122112212211112111222211212111111111111111111111111111111", "positions_angstrom": [[6.727, 7.611, 11.663], [4.267, 9.809, 9.07], [2.396, 2.751, 10.803], [9.935, 2.888, 13.724], [1.01, 2.674, 11.667], [1.011, 0.326, 7.023], [6.202, 9.382, 7.15], [7.523, 0.19, 12.235], [4.406, 6.244, 7.491], [1.91, 1.123, 5.921], [3.037, 5.492, 7.882], [6.726, 3.792, 5.462], [10.164, 8.204, 6.91], [1.125, 6.491, 10.261], [8.506, 0.637, 13.44], [1.974, 1.654, 14.917], [8.93, 3.63, 11.505], [7.624, 4.59, 7.88], [2.203, 9.405, 10.759], [6.203, 9.92, 12.781], [3.663, 3.197, 11.738], [2.825, 1.327, 10.203], [8.337, 10.475, 8.14], [10.288, 6.881, 9.451], [7.386, 8.302, 9.189], [2.038, 3.845, 9.651], [8.318, 9.652, 11.267], [5.408, 3.419, 7.744], [9.9, 5.67, 8.446], [2.648, 8.788, 12.188], [5.67, 8.372, 12.654], [10.489, 1.35, 7.728], [3.357, 1.663, 6.448], [1.471, 6.185, 11.814], [8.288, 2.269, 6.808], [0.397, 5.128, 12.451], [2.977, 5.622, 11.938], [2.734, 4.062, 14.017], [7.907, 8.173, 10.706], [9.252, 4.658, 5.958], [2.946, 2.609, 7.729], [0.332, 9.541, 6.297], [1.578, 7.621, 12.571], [2.288, 4.052, 8.057], [7.985, 3.82, 6.49], [8.599, 2.178, 9.444], [7.808, 2.806, 10.683], [4.647, 9.438, 7.529], [2.803, 10.341, 9.588], [0.233, 6.815, 6.275], [1.908, 10.267, 8.247], [6.268, 4.406, 8.733], [8.918, 1.454, 8.046], [4.84, 5.424, 6.126], [8.801, 1.93, 14.347], [10.433, 8.205, 8.524], [2.632, 9.84, 13.43], [6.612, 3.802, 10.183], [7.622, 9.087, 7.803], [9.169, 7.161, 10.61], [4.16, 0.255, 6.676], [5.475, 5.844, 8.7], [10.34, 3.598, 12.315], [4.175, 7.852, 7.282], [10.364, 5.351, 6.913], [8.543, 8.26, 6.75], [1.026, 4.237, 7.056], [3.746, 4.464, 12.759], [4.558, 2.049, 14.771], [4.233, 2.712, 5.532], [7.126, 1.579, 11.488], [5.255, 3.833, 6.147], [8.966, 9.382, 20.497], [6.839, 1.275, 25.421], [5.048, 0.982, 18.635], [6.842, 4.774, 25.431], [1.588, 1.273, 25.422], [0.21, 6.562, 19.525], [2.883, 10.015, 25.053], [8.563, 5.796, 17.96], [9.015, 7.761, 19.13], [9.609, 3.023, 23.662], [5.695, 1.168, 21.794], [5.027, 7.608, 19.557], [5.144, 4.922, 13.411], [9.28, 8.275, 25.474], [6.887, 6.521, 23.47], [1.163, 6.359, 21.354], [5.652, 4.716, 21.848], [6.884, 10.024, 23.464], [1.173, 5.501, 17.971], [0.303, 1.396, 21.864], [0.228, 10.052, 14.605], [10.664, 6.157, 16.34], [6.888, 3.031, 23.468], [3.208, 5.187, 18.162], [7.338, 4.224, 18.64], [1.636, 6.519, 23.47], [2.886, 3.018, 25.055], [6.84, 8.276, 25.423], [5.809, 5.985, 15.07], [8.216, 1.549, 21.233], [8.135, 10.021, 25.048], [4.356, 10.017, 23.662], [0.222, 1.272, 23.948], [8.136, 3.021, 25.052], [7.317, 2.699, 14.436], [8.136, 6.522, 25.055], [2.884, 6.516, 25.057], [0.221, 8.272, 23.949], [4.029, 8.269, 25.48], [2.061, 2.174, 18.714], [4.034, 4.767, 25.482], [8.757, 10.455, 18.11], [5.47, 8.269, 23.952], [0.518, 8.222, 21.791], [4.358, 6.519, 23.669], [7.064, 10.204, 21.328], [1.587, 8.268, 25.425], [0.225, 4.772, 23.952], [3.029, 5.986, 20.746], [0.298, 10.1, 20.98], [9.28, 1.269, 25.473], [9.607, 10.023, 23.656], [3.533, 2.182, 17.241], [4.028, 1.264, 25.475], [1.638, 3.028, 23.468], [0.918, 1.114, 17.274], [8.166, 4.033, 20.533], [5.259, 7.021, 16.786], [6.195, 6.592, 21.198], [5.475, 4.771, 23.956], [10.296, 8.48, 17.524], [9.924, 2.936, 20.779], [0.21, 4.677, 21.768], [4.36, 3.021, 23.668], [1.634, 10.02, 23.466], [9.284, 4.77, 25.476], [5.47, 1.269, 23.95], [3.296, 0.9, 19.511], [6.635, 2.893, 21.378], [1.591, 4.771, 25.43], [1.376, 9.495, 19.398], [9.608, 6.522, 23.666], [0.836, 3.846, 19.22], [9.268, 4.033, 16.01], [2.207, 9.527, 16.317], [2.151, 7.362, 17.886], [5.961, 8.444, 21.843], [9.036, 5.587, 16.215], [7.918, 6.8, 20.429], [10.625, 1.39, 19.506], [7.407, 8.235, 17.95], [8.814, 2.804, 18.352], [6.681, 4.211, 16.675], [1.745, 10.364, 14.853], [6.242, 1.52, 16.866], [9.118, 1.446, 15.85], [2.907, 3.081, 15.585], [3.93, 4.953, 19.646], [5.958, 2.761, 15.666], [1.396, 8.841, 17.775], [6.175, 10.102, 19.54], [5.59, 7.643, 14.082], [4.757, 9.744, 17.445], [4.523, 4.191, 15.838], [5.713, 5.237, 19.406], [5.618, 8.282, 18.034], [9.626, 1.336, 17.64], [1.66, 3.887, 16.587], [3.478, 3.403, 19.97], [4.189, 8.338, 12.007], [6.134, 2.607, 19.343], [7.778, 6.155, 15.098]]}, "notes_on_the_results": {"note": "This is one small cell. Its step scatters from cell to cell by 0.6 to 1.2 V, depending on the layer, so only the mean of many is a prediction. A state's shares are as the DFT code divides it among the atoms, and another division would give other shares. In 26 of the 107 cells in the mean, cutting 3 bonds or fewer would part the two films. The other 81 have a mean shift of −0.27 ± 0.08 V."}, "run_times": ["melt and quench of 2 cells with the learned potential PET-MAD, 64 runs (174 atoms): 2,150 to 5,982 s each on 4 vCPUs (AMD EPYC, Intel Xeon).", "r²SCAN relaxation, 128 runs (174 atoms): 134 to 1,128 s each on 16 vCPUs (AMD EPYC, Intel Xeon).", "HSE06 single point (174 atoms): 727 s on 16 vCPUs (AMD EPYC)."]}